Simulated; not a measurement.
{"formula": "BiScO4", "space_group": "Cmmm", "property": "electric field gradients and quadrupole couplings", "method": {"name": "r²SCAN", "program": "dft", "known_error": "In our tests on 74 crystals, 83 quadrupole couplings of various elements lay typically 10% from the measured ones, and within 25% four times in five, though small ones can be far off."}, "notes": ["The gradients are for atoms at rest. Vzz is the tensor's principal value of largest size. A coupling is the size of eQVzz/h, for the isotope's tabulated quadrupole moment Q (Stone, IAEA, INDC(NDS)-0833, 2021, and for Bi arXiv:2503.19488). A site's number counts its element's sites in the structure's order. The gradients are calculated with harder PAW data than usual, which can change the gradients at elements other than Bi by about a tenth.", "Spin–orbit coupling is left out, which can move the gradients at and beside Bi. In our tests it moved some heavy elements' by next to nothing, and Bi's in Bi₂Se₃ by over half.", "The remaining notes are on the crystal's structure and ground state.", "The ground state's two gaps alone don't show whether spin–orbit coupling has inverted the bands."], "structure": {"cell": {"a": 6.735, "b": 6.992, "c": 3.282}, "sites": [["Bi", "2a", 0, 0, 0], ["Sc", "2c", 0.5, 0, 0.5], ["O", "4g", 0.3059, 0, 0], ["O", "4j", 0, 0.1952, 0.5]], "relaxed_in": "r²SCAN", "starting_structure": "a calculated one from the Alexandria database"}, "values": {"sites": {"Bi": {"Vzz_1e21_V_per_m2": 26.2, "asymmetry": 0.76, "Vzz_axis": "along b", "isotope": "209Bi", "quadrupole_coupling_size_MHz": 267, "highest_NQR_line_MHz": 42.3}, "Sc": {"Vzz_1e21_V_per_m2": -2.78, "asymmetry": 0.11, "isotope": "45Sc", "quadrupole_coupling_size_MHz": 14.8, "highest_NQR_line_MHz": 3.16}, "O1": {"Vzz_1e21_V_per_m2": 11.4, "asymmetry": 0.18, "isotope": "17O", "quadrupole_coupling_size_MHz": 7.06, "highest_NQR_line_MHz": 2.1}, "O2": {"Vzz_1e21_V_per_m2": -11.2, "asymmetry": 0.69, "isotope": "17O", "quadrupole_coupling_size_MHz": 6.95, "highest_NQR_line_MHz": 1.94}}}, "ground_state": {"method": "r²SCAN", "program": "dft", "energy_above_hull_meV_per_atom": 22, "magnetic_order": "none"}, "notes_on_the_results": {"notes": ["By Löwdin's projections, Bi's p orbital along the axis of Vzz holds 0.53 electrons, and the two across it 0.56 each on average. These counts move charge from anions to cations, so they compare only between sites with like neighbours, and to about 0.03 electron. In our tests an imbalance of under 0.2 electron followed the gradient poorly.", "The remaining notes are on the crystal's structure and ground state.", "At its size, the gap in r²SCAN is typically 20 to 40% too narrow, by our tests, and can be under half the real one."]}, "run_times": {"this_property": ["r²SCAN single point with electric field gradients (6 atoms, 512 k-points, 800 eV cutoff): 10 s on 4 vCPUs (AMD EPYC).", "r²SCAN single point (6 atoms, 512 k-points): 7 s on 4 vCPUs (AMD EPYC).", "Together these used 68 vCPU-seconds."]}}